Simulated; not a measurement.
{"formula": "KNa3H4", "space_group": "I4/mmm", "property": "band gap", "method": {"name": "HSE06, without phonons or spin–orbit coupling, but for the values that name the coupling", "program": "dft", "known_error": "In our tests on crystals other than halides to which it gave 4 to 6 eV, HSE06 missed 14 measured band gaps by 0.4 eV on average, nearly always too narrow, and 28 edges of absorption by as much, either way."}, "notes": ["Coordinates of k are in the reciprocal axes of the conventional cell."], "values": {"band_gap_eV": 4.03, "gap_type": "indirect", "valence_top_at": "zone-boundary point k = (0.5, 0, 0.5)", "conduction_bottom_at": "zone-boundary point k = (0.5, 0.5, 0)", "least_direct_gap_eV": 4.53, "least_direct_gap_at": "zone-boundary point k = (0.5, 0.5, 0)", "band_gap_with_spin_orbit_eV": 4.03}, "structure": {"cell": {"a": 5.105, "c": 9.947}, "sites": [["K", "2a", 0, 0, 0], ["Na", "2b", 0, 0, 0.5], ["Na", "4d", 0, 0.5, 0.25], ["H", "4c", 0, 0.5, 0], ["H", "4e", 0, 0, 0.2687]], "relaxed_in": "r²SCAN", "starting_structure": "a calculated one from the Alexandria database"}, "ground_state": {"method": "r²SCAN", "program": "dft", "energy_above_hull_meV_per_atom": 42, "band_gap_eV": 3.53, "magnetic_order": "none"}, "notes_on_the_results": {"notes": ["Spin–orbit coupling doesn't change the gap in r²SCAN on this structure, and so is taken not to change HSE06's."]}, "run_times": {"this_property": ["HSE06 single point with band energies (8 atoms, 75 k-points, bands at 5 k-points): 11 s on 16 vCPUs (Intel Xeon).", "r²SCAN+SOC single point with band energies (8 atoms, 75 k-points, with a search for the band edges over many further k-points): 12 s on 16 vCPUs (Intel Xeon).", "Together these used 6.1 vCPU-minutes.", "Of these, the runs added for a study of the band edges with spin–orbit coupling (methods run: r²SCAN+SOC) used 3.2 vCPU-minutes.", "A calculation may also rest on runs that weren't added for it."]}}